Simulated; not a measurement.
{"title": "The residual resistivity of W (bcc) with Ta on sites of W, 25.0 for each 100 of all its sites", "composition, at.%": {"W": 75.0, "Ta": 25.0}, "the perfect crystal": "W (bcc), Im-3m (229)", "series": ["The residual resistivity of W (bcc) with Ta on sites of W", "The residual resistivity of W (bcc) with defects, about 25 for each 100 of all the crystal's sites", "The residual resistivity of metals with Ta on sites of the host, about 25 for each 100 of all the crystal's sites"], "method": "The Kubo–Greenwood formula, summed by our own script on the levels and velocities of plane-wave PAW DFT in VASP 6.6.1, in r²SCAN, PBEsol and LDA, all on structures that PBEsol relaxed at 400 eV on 2×2×2 k-points. Each method has one self-consistent run on each cell, on 8 other inequivalent k-points, at 400 eV, with a Gaussian smearing of 0.1 eV and the PBE PAW datasets Ta and W. The runs have no spin, and no moments were tried. A periodic cell conducts perfectly by itself, so each one's conductivity, as a mean over directions, was summed with an added scattering rate η of 0.1 to 0.5 eV (a Lorentzian's half width), and fitted to 1/(ρ + aη) + cη. The result is the cells' mean ρ, and the extrapolation is our own. The atoms are at rest, so it leaves out phonons, as well as grain boundaries, surfaces, spin–orbit coupling and localisation beyond the cell.", "structures found by": "Three supercells of different shapes each had 200 W sites. In each, 50 random W atoms were replaced by Ta. Each cell was shaken and relaxed on the learned potential PET-MAD, and PBEsol then relaxed its atoms and its cell. The disorder is frozen in, and wasn't annealed. We didn't calculate whether the crystal would hold so much, or would hold it in this form, so a real film may instead have other defects, clusters or a second phase.", "our tests": "We compared about 680 of our results with about 3 defects for each 100 sites, in PBEsol, with the dilute limit by another method and program, which they needn't match exactly. In hosts with ample carriers, about 530 defects with no spin gave a median of 0.99 times that limit, with four fifths between 0.78 and 1.22 times, and all between 0.3 and 2.5. Another 70 weak scatterers, whose limit is under 5 µΩ·cm, gave 0.8 to 2.3 times, and 34 that were run with spin 0.2 to 1.9. In semimetals and other hosts with few carriers, 46 gave 0.1 to 3.3 times. That leaves out the cases that we call unresolved and ten whose guests lay in another place, and no larger amount was compared. The functionals share these errors, so their spread is no bound on them.", "lab check": "This method narrowly passed its lab check on crystals. r²SCAN (or PBEsol, for three with moments) was off by a factor of 1.32 on average, where our limit for passing is 1.35, against the measured residual resistivities of 21 crystals with 2 to 26% of vacancies or solutes. It gave 0.6 to 1.3 times the measured value, but 3.5 times for one nitride whose perfect crystal is unstable. It put in the right order all ten pairs that differ only in amount, and whose measured values differ by over 20%. None had interstitials or exchanged atoms, and none was of NiAl, TiN, Ru, Mo, Rh or Ir.", "doubts": ["Spin–orbit coupling, which these values lack, raised the resistivity of a lone defect of their sort by 30% in our other runs.", "Some of these results are doubtful; see the notes after them."], "results": {"r²SCAN": {"the residual resistivity, in µΩ·cm": 6.4, "the same from each cell alone, µΩ·cm": [6.2, 7.0, 6.1], "the same from η of 0.2 to 0.6 eV, µΩ·cm": 8.3, "the same for the perfect crystal, which should give zero, µΩ·cm": 0.1, "states at the Fermi level, per eV and atom": 0.33, "the perfect crystal's states there": 0.4}, "PBEsol": {"the residual resistivity, in µΩ·cm": 5.8, "the same from each cell alone, µΩ·cm": [5.8, 6.1, 5.6], "the same from η of 0.2 to 0.6 eV, µΩ·cm": 7.3, "the same for the perfect crystal, which should give zero, µΩ·cm": 0.1, "states at the Fermi level, per eV and atom": 0.36, "the perfect crystal's states there": 0.44}, "LDA": {"the residual resistivity, in µΩ·cm": 5.3, "the same from each cell alone, µΩ·cm": [5.2, 5.4, 5.3], "the same from η of 0.2 to 0.6 eV, µΩ·cm": 6.4, "the same for the perfect crystal, which should give zero, µΩ·cm": 0.1, "states at the Fermi level, per eV and atom": 0.39, "the perfect crystal's states there": 0.45}}, "the methods' range, as % of their mean": 19, "the resistivity over the number of defects for each 100 of all the sites, µΩ·cm": {"r²SCAN": 0.26, "PBEsol": 0.23, "LDA": 0.21}, "each element's rough share of the states at the Fermi level within the atoms' spheres, in r²SCAN, %": {"W": 70, "Ta": 30}, "the relaxed cells, in PBEsol": {"density, g/cm³": 19.1, "the perfect crystal's density, g/cm³": 19.7, "swelling over the perfect crystal with as many sites, % by volume (unsure by 0.5 points or more)": 2.7, "the largest principal strain of any cell against the perfect crystal, at equal volumes, % (unsure by up to 2 points)": 0.2, "rms move of the atoms from their sites, Å": 0.03, "shortest and typical distance from an atom of the first element to the nearest of the second, Å": {"Ta–Ta": [2.73, 2.77], "Ta–W": [2.7, 2.73], "W–W": [2.68, 2.71]}}, "the first cell": {"vectors, Å": [[-3.176, -6.342, -12.678], [3.173, -12.685, 6.34], [-14.28, -1.587, 4.752]], "atoms, Å": [["Ta", -11.12, -14.26, -4.78], ["Ta", -4.77, -7.92, -11.11], ["Ta", -9.54, -15.89, -3.16], ["Ta", -7.92, -14.27, -4.79], ["Ta", -3.19, -9.56, -9.51], ["Ta", -4.77, -14.29, -4.78], ["Ta", -15.86, -9.51, -6.35], ["Ta", -11.11, -7.94, -7.93], ["Ta", -14.29, -14.28, -1.6], ["Ta", -9.54, -12.65, -3.17], ["Ta", -6.37, -9.53, -6.35], ["Ta", -9.54, -15.87, 0.01], ["Ta", -7.92, -14.26, -1.58], ["Ta", -15.84, -9.52, -3.18], ["Ta", -4.79, -14.28, -1.61], ["Ta", -3.15, -12.69, -3.2], ["Ta", -3.17, -15.86, 0.0], ["Ta", 0.0, -15.84, -0.01], ["Ta", -12.7, -9.52, -3.19], ["Ta", -6.38, -6.36, -6.36], ["Ta", -4.77, -7.96, -4.73], ["Ta", -3.17, -6.33, -6.34], ["Ta", -9.53, -15.84, 3.15], ["Ta", -4.8, -11.08, -1.59], ["Ta", -3.15, -12.7, 0.02], ["Ta", -1.56, -11.09, -1.58], ["Ta", -14.27, -11.1, 1.56], ["Ta", -12.71, -6.35, -3.19], ["Ta", -11.07, -7.95, -1.58], ["Ta", -4.76, -4.76, -4.72], ["Ta", -3.15, -6.34, -3.13], ["Ta", -9.52, -15.85, 6.34], ["Ta", -4.79, -11.08, 1.61], ["Ta", -3.17, -9.47, 0.02], ["Ta", -4.75, -14.25, 4.77], ["Ta", 1.58, -11.08, 1.58], ["Ta", -12.72, -6.33, 0.01], ["Ta", -11.07, -4.77, -1.6], ["Ta", -12.68, -9.51, 3.2], ["Ta", -11.09, -7.92, 1.58], ["Ta", -6.34, -3.17, -3.16], ["Ta", -9.51, -9.52, 3.18], ["Ta", -11.13, -14.29, 7.95], ["Ta", -9.52, -12.67, 6.33], ["Ta", -1.59, -11.09, 4.76], ["Ta", -9.52, -3.18, 0.02], ["Ta", -9.54, -9.51, 6.33], ["Ta", -9.52, -12.68, 9.52], ["Ta", -7.91, -1.58, 1.6], ["Ta", -4.75, -1.59, 1.58], ["W", -9.54, -19.02, -3.17], ["W", -7.92, -17.45, -4.77], ["W", -6.35, -15.86, -6.36], ["W", -6.34, -19.02, -3.15], ["W", -4.76, -17.45, -4.76], ["W", -3.16, -15.86, -6.35], ["W", -1.61, -14.28, -7.94], ["W", -1.59, -17.44, -4.77], ["W", -14.3, -14.26, -4.75], ["W", -12.71, -12.68, -6.35], ["W", -14.29, -17.43, -1.57], ["W", -12.71, -15.87, -3.17], ["W", -9.53, -12.67, -6.37], ["W", -7.95, -11.12, -7.94], ["W", -6.35, -9.54, -9.5], ["W", -12.7, -19.03, -0.01], ["W", -11.12, -17.46, -1.58], ["W", -6.35, -12.67, -6.38], ["W", -4.77, -11.14, -7.94], ["W", -7.92, -17.47, -1.59], ["W", -6.35, -15.9, -3.18], ["W", -3.17, -12.69, -6.36], ["W", -1.6, -11.11, -7.93], ["W", -4.78, -17.45, -1.61], ["W", -3.15, -15.88, -3.18], ["W", -1.59, -14.3, -4.78], ["W", 0.0, -15.85, -3.18], ["W", -14.26, -7.94, -7.92], ["W", -14.27, -11.13, -4.78], ["W", -12.7, -9.53, -6.34], ["W", -12.7, -12.67, -3.18], ["W", -11.11, -11.1, -4.78], ["W", -9.52, -9.52, -6.33], ["W", -7.96, -7.94, -7.94], ["W", -6.35, -6.33, -9.51], ["W", -12.7, -15.87, 0.0], ["W", -11.14, -14.26, -1.58], ["W", -7.94, -11.09, -4.76], ["W", -4.76, -7.94, -7.95], ["W", -3.19, -6.32, -9.51], ["W", -11.14, -17.44, 1.56], ["W", -6.36, -12.65, -3.19], ["W", -4.76, -11.11, -4.77], ["W", -3.18, -9.53, -6.35], ["W", -7.92, -17.45, 1.56], ["W", -6.36, -15.88, 0.02], ["W", -1.59, -11.1, -4.78], ["W", -1.56, -14.27, -1.61], ["W", 0.02, -12.69, -3.19], ["W", -14.28, -7.91, -4.78], ["W", -12.7, -6.34, -6.34], ["W", -14.28, -11.13, -1.58], ["W", -11.09, -7.94, -4.78], ["W", -9.52, -6.35, -6.33], ["W", -12.68, -12.7, 0.0], ["W", -11.11, -11.1, -1.58], ["W", -9.52, -9.52, -3.18], ["W", -7.96, -7.94, -4.73], ["W", -4.76, -4.76, -7.98], ["W", -12.69, -15.85, 3.15], ["W", -11.13, -14.26, 1.58], ["W", -9.54, -12.68, 0.01], ["W", -7.94, -11.08, -1.58], ["W", -6.38, -9.5, -3.17], ["W", -7.93, -14.25, 1.58], ["W", -6.38, -12.68, 0.03], ["W", -3.16, -9.5, -3.18], ["W", -1.58, -7.94, -4.76], ["W", -6.35, -15.85, 3.16], ["W", -4.79, -14.26, 1.6], ["W", -1.56, -14.25, 1.61], ["W", 0.0, -12.7, 0.0], ["W", 1.58, -14.26, 1.59], ["W", -15.86, -6.34, -3.2], ["W", -14.29, -7.94, -1.57], ["W", -12.69, -9.53, -0.01], ["W", -9.5, -6.35, -3.19], ["W", -7.97, -4.77, -4.75], ["W", -12.68, -12.7, 3.17], ["W", -11.1, -11.12, 1.56], ["W", -9.5, -9.53, 0.0], ["W", -7.93, -7.93, -1.58], ["W", -6.36, -6.35, -3.13], ["W", -11.13, -14.27, 4.73], ["W", -9.52, -12.68, 3.16], ["W", -7.93, -11.1, 1.58], ["W", -6.37, -9.48, 0.01], ["W", -4.78, -7.92, -1.56], ["W", -1.56, -4.74, -4.74], ["W", -7.91, -14.25, 4.73], ["W", -6.37, -12.67, 3.18], ["W", -1.57, -7.9, -1.56], ["W", -3.17, -12.69, 3.17], ["W", -1.57, -11.08, 1.62], ["W", -0.01, -9.5, 0.01], ["W", -1.58, -14.25, 4.78], ["W", 0.0, -12.69, 3.18], ["W", -14.32, -4.75, -1.59], ["W", -14.29, -7.93, 1.6], ["W", -9.48, -6.34, 0.02], ["W", -7.92, -4.78, -1.57], ["W", -11.12, -11.1, 4.74], ["W", -7.91, -7.92, 1.58], ["W", -6.34, -6.35, 0.02], ["W", -4.75, -4.75, -1.54], ["W", -3.17, -3.16, -3.15], ["W", -7.9, -11.1, 4.74], ["W", -6.36, -9.5, 3.18], ["W", -4.76, -7.91, 1.61], ["W", -3.18, -6.33, 0.02], ["W", -1.58, -4.74, -1.56], ["W", -7.91, -14.27, 7.95], ["W", -6.36, -12.67, 6.34], ["W", -4.75, -11.09, 4.76], ["W", -3.18, -9.49, 3.18], ["W", -1.58, -7.91, 1.61], ["W", -0.01, -6.33, 0.02], ["W", -3.17, -12.66, 6.35], ["W", -0.01, -9.49, 3.18], ["W", 0.01, -12.68, 6.33], ["W", 1.57, -11.09, 4.77], ["W", -14.3, -4.76, 1.61], ["W", -12.7, -6.33, 3.19], ["W", -11.1, -4.77, 1.62], ["W", -12.7, -9.51, 6.35], ["W", -11.12, -7.89, 4.77], ["W", -9.5, -6.34, 3.19], ["W", -7.91, -4.77, 1.6], ["W", -6.33, -3.21, 0.0], ["W", -11.13, -11.08, 7.95], ["W", -7.91, -7.9, 4.74], ["W", -6.34, -6.35, 3.17], ["W", -4.76, -4.76, 1.6], ["W", -3.17, -3.19, -0.01], ["W", -1.6, -1.6, -1.57], ["W", -7.92, -11.09, 7.92], ["W", -6.35, -9.53, 6.32], ["W", -4.75, -7.92, 4.74], ["W", -3.18, -6.34, 3.16], ["W", -1.6, -4.77, 1.58], ["W", 0.01, -3.19, -0.01], ["W", -1.59, -7.93, 4.75], ["W", -0.01, -6.35, 3.17], ["W", -12.69, -3.18, 3.18], ["W", -12.69, -6.36, 6.33], ["W", -11.09, -4.76, 4.75], ["W", -9.53, -3.19, 3.18], ["W", -7.93, -4.76, 4.75], ["W", -6.34, -3.21, 3.18], ["W", -0.01, -19.01, -6.34]]}, "notes_on_the_results": {"doubts": ["In r²SCAN, PBEsol and LDA a higher range of η moves the value by over 20%."]}, "run_times": ["relaxations with the learned potential PET-MAD, and not DFT, 4 runs (200 atoms): 14 to 35 s each on 4 vCPUs (AMD EPYC, Intel Xeon).", "PBEsol relaxation, in VASP, 4 runs (200 atoms): 775 to 1,407 s each on 32 vCPUs (AMD EPYC, Intel Xeon).", "r²SCAN single point with optical matrix elements, in VASP, 6 runs (200 atoms): 2,029 to 3,762 s each on 32 vCPUs (AMD EPYC, Intel Xeon).", "PBEsol single point with optical matrix elements, in VASP, 6 runs (200 atoms): 1,462 to 3,199 s each on 32 vCPUs (AMD EPYC, Intel Xeon).", "LDA single point with optical matrix elements, in VASP, 6 runs (200 atoms): 1,051 to 2,424 s each on 32 vCPUs (AMD EPYC, Intel Xeon)."]}